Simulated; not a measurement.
{"formula": "BeAm2Si2O7", "space_group": "P-42_1m", "property": "relaxed structure and formation energy", "method": {"name": "r²SCAN", "program": "dft", "known_error": "On compounds of Pa to Cm in our tests, with or without rVV10, it missed over 50 measured formation enthalpies by 0.07 to 0.08 eV per atom and 147 volumes by 2.2% on average."}, "notes": ["DFT took every step of the relaxation. No distortion of lower symmetry was looked for, except any that an order of spins or orbitals brings, so the crystal may be unstable against one.", "The values with spin–orbit coupling rest on a further run, with no atom moved and the spins started along c. All the others leave it out. With Pa to Cm we haven't tested the coupling's effect on the formation energy against measurement, and it can differ much between functionals and between programs.", "The hull is built from a list of measured and predicted phases of these elements, in the same method. Most of those were relaxed by a learned potential and then loosely by DFT, which in a few left the potential's cell as it was.", "In our tests the cohesive energies of Th to Cm missed by up to 1 eV per atom.", "The density takes Am's mass number as 243.", "A label such as O1 counts that element's sites, in the structure's order.", "Our list of phases has no other structure of this formula, so none was compared.", "Nearly all the compounds of Am from which the hull is built are copies of like elements' compounds, so a missing competing phase is likelier than usual.", "A partly filled 5f shell has several states in r²SCAN, and a calculation can end in one that is up to 0.1 eV per atom above the lowest, with another gap and another ranking of the magnetic orders. In our tests against measurement, r²SCAN bound trivalent americium too weakly, by about 0.8 eV for each Am atom, and tetravalent by 0.4. So it can make americium divalent where it really isn't.", "The moments on americium are the spins alone, without the orbital moment. In trivalent americium, the usual kind, the orbital moment cancels the spin, so americium may really have no moment.", "Americium has no stable isotope, so this crystal is radioactive.", "Its two gaps alone don't show whether spin–orbit coupling has inverted the bands.", "With spin–orbit coupling a gap in r²SCAN is usually too narrow, unless the bands are inverted, so it needn't be nearer the real one than the gap without.", "r²SCAN can choose the wrong magnetic order, or give one to a crystal that really has none."], "values": {"formation_energy_eV_per_atom": -3.032, "energy_above_hull_meV_per_atom": 38, "cohesive_energy_eV_per_atom": 6.17, "band_gap_eV": 0.31, "gap_is_direct": false, "least_direct_gap_eV": 0.38, "density_g_per_cm3": 7.26, "volume_Å3_per_atom": 12.64, "magnetic_order": "ferromagnetic", "kind_of_order_is_decided_in_this_method": true, "net_moment_μB_per_formula_unit": 14.0, "formation_energy_with_spin_orbit_eV_per_atom": -2.999, "band_gap_with_spin_orbit_eV": 0.05, "dimensions_of_bonding": 3, "is_polar": false, "nearest_neighbours_Å": {"Si–O": 1.61, "Be–O": 1.67, "Am–O": 2.46}, "neighbours": {"Be": "4 O at 1.67 Å [BeO₄ tetrahedron, angles 106 to 116°]", "Am": "8 O at 2.46 to 2.93 Å", "Si": "4 O (1 at 1.61, 2 at 1.63 and 1 at 1.67 Å) [SiO₄ tetrahedron, angles 103 to 116°]", "O1": "2 Si at 1.67 Å (140° apart) and 2 Am at 2.63 Å", "O2": "1 Si at 1.61 Å and 3 Am (1 at 2.46 and 2 at 2.59 Å)", "O3": "1 Si at 1.63 Å, 1 Be at 1.67 Å and 2 Am at 2.56 and 2.93 Å"}, "shortest_distances_of_other_pairs_Å": {"Be–Si": 2.89, "Si–Si": 3.14, "Am–Si": 3.15, "Am–Am": 3.46, "Be–Am": 3.83}, "lowest_mixture_of_other_formulas": [{"formula": "Am5Si3O13", "space_group": "P6_3/m", "share_of_atoms": 0.673, "formation_energy_eV_per_atom": -3.239, "structure_is_by_analogy": true}, {"formula": "Be2SiO4", "space_group": "R-3", "share_of_atoms": 0.292, "formation_energy_eV_per_atom": -3.012, "structure_is_from": "the Materials Project"}, {"formula": "AmSi2", "space_group": "I4_1/amd", "share_of_atoms": 0.019, "formation_energy_eV_per_atom": -0.57, "structure_is_by_analogy": true}, {"formula": "Si", "share_of_atoms": 0.016}], "energy_above_that_mixture_meV_per_atom": 38}, "structure": {"cell": {"a": 7.551, "c": 5.32}, "sites": [["Be", "2a", 0, 0, 0], ["Am", "4e", 0.1621, 0.6621, 0.4849], ["Si", "4e", 0.3532, 0.8532, 0.035], ["O", "2c", 0, 0.5, 0.8575], ["O", "4e", 0.3568, 0.8568, 0.7333], ["O", "8f", 0.0842, 0.1676, 0.8341]], "relaxed_in": "r²SCAN", "before_relaxation": {"source": "a guess, made by putting other elements into another crystal's structure, with its cell estimated from like compounds, by learned potentials and a fit to DFT's volumes", "space_group": "P-42_1m", "cell": {"a": 7.56, "c": 5.197}, "sites": [["Be", "2a", 0, 0, 0], ["Am", "4e", 0.1633, 0.6633, 0.4889], ["Si", "4e", 0.3537, 0.8537, 0.035], ["O", "2c", 0, 0.5, 0.8525], ["O", "4e", 0.3593, 0.8593, 0.7265], ["O", "8f", 0.0832, 0.1685, 0.8311]]}}, "notes_on_the_results": {"notes": ["Through its 4 O, Be shares corners with 8 Am and 4 Si. Through its 8 O, Am shares a face with 1 Am, edges with 4 Am and 3 Si, and corners with 4 Be and 3 Si. Through its 4 O, Si shares edges with 3 Am, and corners with 2 Be, 3 Am and 1 Si (Si–O–Si 140°).", "The formation energy is relative to hcp Be, distorted double hcp Am (antiferromagnetic in r²SCAN, unlike the real metal), diamond Si and O₂ molecules.", "The relaxed crystal is itself among the listed phases, one built by analogy with a form of Ca₂BeSi₂O₇.", "The band gap is indirect, from Z to Γ. Both edges of the gap belong to the majority spin. The least direct gap within one spin lies at Γ. r²SCAN puts the filled 5f levels of americium too high and the empty ones too low, so the real gap may be much wider than r²SCAN's, as it was by 1.5 to 2 eV in our tests of three dioxides."]}, "run_times": {"relaxation_and_ground_state": ["r²SCAN single point, 3 runs (24 atoms, spin-polarised): from 76 s (45 k-points) to 97 s (64 k-points, light settings) on 4 vCPUs (Intel Xeon), summing to 4.4 min.", "r²SCAN single point, 14 runs (spin-polarised): from 30 s (48 atoms, 36 k-points, light settings) to 2.3 min (96 atoms, 16 k-points, light settings) on 16 vCPUs (Intel Xeon), summing to 12 min.", "r²SCAN relaxation (24 atoms, 72 k-points, spin-polarised, 8 steps): 2.1 min on 16 vCPUs (Intel Xeon).", "r²SCAN single point with band energies, 3 runs (24 atoms, spin-polarised): from 44 s (48 k-points, bands at 15 k-points) to 1.8 min (128 k-points, bands at 67 k-points) on 16 vCPUs (Intel Xeon), summing to 3.8 min.", "r²SCAN+SOC single point with band energies, 2 runs (24 atoms, 48 k-points): 4.6 min (bands at 15 k-points) and 12 min (with a search for the band edges over many further k-points) on 16 vCPUs (Intel Xeon).", "Together these used 9.5 vCPU-hours."]}}